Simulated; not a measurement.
{"formula": "TlAgS", "space_group": "Pnma", "property": "orbital make-up of the electronic states", "method": {"name": "r²SCAN, with Löwdin's projections of the states", "program": "our DFT code", "known_error": "In our tests on 61 crystals, our DFT code and VASP agreed within 0.05 eV on a centre and 1 point on a share nine times in ten, but another choice of orbitals often changes a share by 10 to 60% of itself, and typically moves a centre by 0.1 eV, or by 0.3 for an early metal's d and 0.7 for a metal's p."}, "notes": ["Our DFT code projects the states on free atoms' orbitals, made orthogonal by Löwdin's method, and our own script averages over energy, so counts and shares are approximate.", "A shell's centre is the mean energy of the middle 80% of its filled states, over all its element's atoms, and its marks are the means around their 10% and 90% points. Its count includes its share of the bonds, so a formally empty shell has one too.", "Energies are from the valence-band top, and states are counted down to −12 eV, or −17 for Tl 6s, Tl 6p and S 3p. A shell may have gaps between its marks, so its centre is a mean and needn't be a level. Weight in a distant band can pull a mark far out, and the centre too.", "The shares of the highest filled and the lowest empty state are means over any states that are degenerate with them. Those within 0.3 eV can differ, since a flatter band nearby can outweigh that state.", "The rest of the states lies in shells that aren't named, such as most elements' outer s, or in no orbital, as between the atoms. Most metals' empty p shells aren't projected on, so their neighbours' counts and shares take in part of that weight.", "These states are calculated without spin–orbit coupling, which would split Tl 6p.", "The remaining notes are on the crystal's structure and ground state.", "r²SCAN puts Cu's and Ag's filled d levels too high, so such a compound's gap is typically 0.6 to 1.1 eV too narrow, and can close."], "caution": "The crystal's structure or ground state is in some doubt; see the notes after the results.", "values": {"filled_shells": {"Tl 6s": {"electrons_per_atom": 1.9, "centre_eV": -5.09, "lower_mark_eV": -6.7, "upper_mark_eV": -1.5}, "Tl 6p": {"electrons_per_atom": 1.1, "centre_eV": null, "lower_mark_eV": null, "upper_mark_eV": -1.4}, "Ag 4d": {"electrons_per_atom": 9.8, "centre_eV": -4.04, "lower_mark_eV": -5.1, "upper_mark_eV": -2.4}, "S 3p": {"electrons_per_atom": 4.8, "centre_eV": -2.77, "lower_mark_eV": -5.7, "upper_mark_eV": -0.9}}, "shares_within_0.3_eV_of_the_valence_band_top_percent": {"S 3p": 64, "Ag 4d": 27, "Tl 6s": 3, "Tl 6p": 2, "the rest": 4}, "shares_within_0.3_eV_of_the_conduction_band_bottom_percent": {"Tl 6p": 43, "S 3p": 19, "Ag 4d": 4, "Tl 6s": 1, "the rest": 33}, "shares_of_the_highest_filled_state_percent": {"S 3p": 64, "Ag 4d": 25, "Tl 6s": 4, "Tl 6p": 3, "the rest": 5}, "shares_of_the_lowest_empty_state_percent": {"Tl 6p": 41, "S 3p": 20, "Ag 4d": 4, "the rest": 35}}, "structure": {"cell": {"a": 9.235, "b": 4.4, "c": 7.181}, "sites": [["Tl", "4c", -0.0011, 0.25, 0.2279], ["Ag", "4c", 0.2349, 0.25, 0.5721], ["S", "4c", 0.3053, 0.25, 0.9105]], "relaxed_in": "r²SCAN", "starting_structure": "a calculated one from the Materials Project"}, "ground_state": {"method": "r²SCAN", "program": "our DFT code", "energy_above_hull_meV_per_atom": 13, "magnetic_order": "none"}, "notes_on_the_results": {"notes": ["Part of Tl 6p lies far down, among the s bands, which pull its lower mark down to −11.8 eV, and can pull its centre too, which comes out at −4.11 eV, so neither is given as a value.", "The remaining notes are on the crystal's structure and ground state.", "The crystal's relaxation moved far from the starting structure."]}, "run_times": {"this_property": ["Our DFT code, r²SCAN single point with density of states (12 atoms, 112 k-points, 624-point k-mesh for the density of states): 21 s on 16 vCPUs (AMD EPYC)."]}}